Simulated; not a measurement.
{"formula": "CsAc(SO4)2", "space_group": "P2_1/m", "property": "refractive index and optical absorption", "method": {"name": "r²SCAN by independent particles, moved to HSE06's gap, without excitons, local fields, phonons or spin–orbit coupling", "program": "dft", "known_error": "In our tests on 54 crystals with direct gaps over 1.2 eV, it missed the refractive index measured below the gap by 3% on average, while Abbe numbers were about a quarter too high, and absorption near the edge was often only half the measured."}, "notes": ["The onsets share the error of HSE06's gap. In our tests on 19 crystals other than halides to which it gave over 6 eV, HSE06 missed the measured gap, mostly an edge of absorption, by 0.65 eV on average, and was usually too narrow.", "The remaining notes are on the crystal's structure and ground state.", "The gap in r²SCAN is typically 20 to 30% too narrow, by our tests."], "structure": {"cell": {"a": 7.467, "b": 5.541, "c": 9.753, "beta": 100.59}, "sites": [["Cs", "2e", 0.1887, 0.25, 0.1913], ["Ac", "2e", 0.3088, 0.25, 0.7222], ["S", "2e", 0.6894, 0.25, 0.0763], ["S", "2e", 0.7766, 0.25, 0.5694], ["O", "2e", 0.5646, 0.25, 0.9411], ["O", "2e", 0.5901, 0.25, 0.1959], ["O", "2e", 0.6228, 0.25, 0.6464], ["O", "2e", 0.9494, 0.25, 0.6719], ["O", "4f", 0.1952, 0.5303, 0.9103], ["O", "4f", 0.2333, 0.5309, 0.5174]], "relaxed_in": "r²SCAN", "starting_structure": "a guess, made by putting other elements into another crystal's structure, and relaxing or resizing it with learned potentials"}, "values": {"refractive_index_at_long_wavelengths": 1.62, "electronic_permittivity": 2.64, "refractive_index_at_589_nm": 1.64, "refractive_index_at_589_nm_by_polarisation": {"at 8° from a": 1.63, "along b": 1.64, "nearly perpendicular to the ab plane": 1.64}, "birefringence_at_long_wavelengths": 0.015, "birefringence_at_589_nm": 0.016, "abbe_number": 76, "onset_of_direct_absorption_at_1_per_μm_eV": 8.19, "onset_above_band_gap_eV": 0.64, "onset_of_direct_absorption_at_10_per_μm_eV": 8.37, "direct_absorption_at_589_nm_per_μm": 0, "efficiency_of_an_ideal_solar_cell_0.5_μm_thick_by_direct_absorption_percent": 0.0}, "ground_state": {"method": "r²SCAN", "program": "dft", "energy_above_hull_meV_per_atom": 0, "magnetic_order": "none"}, "notes_on_the_results": {"notes": ["Every transition is moved up by 1.11 eV, which makes the least direct gap 7.62 eV, as in HSE06. The band gap in HSE06 is 7.55 eV, and without phonons nothing is absorbed between the two.", "The transition across r²SCAN's least direct gap, at Γ, is forbidden or nearly so: its Kane energy 2|p|²/m is under 0.01 eV. The first transition at that point whose mean Kane energy is 1 eV or more lies 1.15 eV higher.", "Direct absorption that is under 1 per μm, but can still matter in a thick piece, begins at the least direct gap of 7.62 eV.", "The polarisations' onsets lie close together: their spread, from where one reaches 1 per μm to where all do, is 0.04 eV.", "Up to 15 eV, the mean ε₂, smoothed by 0.1 eV, has a peak of 3.6 at 11.2 eV.", "The remaining notes are on the crystal's structure and ground state.", "The crystal's relaxation began in space group P-1 with 24 atoms in the primitive cell, and ended within 0.03 Å of the higher symmetry of space group P2_1/m."]}, "run_times": {"this_property": ["HSE06 single point with band energies (24 atoms, 18 k-points, bands at 7 k-points): 34 s on 32 vCPUs (Intel Xeon).", "r²SCAN single point with independent-particle optics, 2 runs (24 atoms, 48 k-points): 29 s (1 k-point for the optics, 83 empty bands) and 9.3 min (117 empty bands, k·p interpolation between the k-points) on 16 vCPUs (Intel Xeon).", "Together these used 2.9 vCPU-hours."]}}